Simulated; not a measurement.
{"formula": "SnGeS4", "space_group": "C2/m", "property": "band gap under pressure", "method": {"name": "r²SCAN+rVV10, from cells of slightly less and more volume with the shape and atoms relaxed, at 0 K", "program": "dft", "known_error": "In our tests of r²SCAN on nine mostly stiff crystals without moments, the gap's dE/d ln V was on average 1.0 eV from the measured one and its dE/dP 7 meV per GPa, though a soft crystal's error per GPa can be many times that."}, "notes": ["Its molecules, chains or layers are only weakly bound to one another, so the modulus, and any slope per GPa, is rough.", "The slopes leave out spin–orbit coupling, which can change them.", "The remaining notes are on the crystal's structure and ground state.", "The gap in r²SCAN+rVV10 is typically 20 to 30% too narrow, by our tests."], "caution": "Some of these results are doubtful; see the notes after them.", "structure": {"cell": {"a": 13.378, "b": 3.539, "c": 6.142, "beta": 117.66}, "sites": [["Sn", "2a", 0, 0, 0], ["Ge", "2d", 0, 0.5, 0.5], ["S", "4i", 0.119, 0, 0.467], ["S", "4i", 0.3789, 0, 0.0609]], "relaxed_in": "r²SCAN+rVV10", "starting_structure": "a calculated one from the Alexandria database"}, "values": {"gap_slope_with_pressure_meV_per_GPa": 7.0, "gap_slope_with_log_volume_eV": -0.19, "least_direct_gap_slope_with_log_volume_eV": 2.94, "hydrostatic_bulk_modulus_GPa": 26.4}, "ground_state": {"method": "r²SCAN+rVV10", "program": "dft", "energy_above_hull_meV_per_atom": 82, "band_gap_eV": 1.25, "band_gap_with_spin_orbit_eV": 1.25, "magnetic_order": "none"}, "notes_on_the_results": {"notes": ["With 2% less and more volume (steps of 0.02 in ln V), and the shape and atoms relaxed, the pressure changes by +0.60 and −0.46 GPa, which is a bulk modulus of 26.4 GPa. Each 1% of volume changes a by 0.66%, b by 0.09% and c by 0.09%, and the angles too.", "The r²SCAN+rVV10 gap changes by +4 meV when squeezed and by −3 meV when stretched, so dE/d ln V is −0.19 eV and dE/dP is 7.0 meV per GPa.", "The least direct gap changes by −59 meV when squeezed and by +59 meV when stretched, so its dE/d ln V is 2.94 eV and its dE/dP is −111.3 meV per GPa.", "A slope of under 1 eV in the volume is within the method's error, so even its sign is unsure."]}, "run_times": {"this_property": ["r²SCAN+rVV10 relaxation in a fixed cell, 9 runs (6 atoms, 288 k-points): from 8 s (2 steps) to 14 s (4 steps) on 16 vCPUs (Intel Xeon), summing to 84 s.", "r²SCAN+rVV10 single point with band energies, 3 runs (6 atoms, 64 k-points, bands at 77 k-points): 14 s each on 4 vCPUs (Intel Xeon), summing to 42 s.", "Together these used 25 vCPU-minutes."]}}